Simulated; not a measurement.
{"series": "A molecule breaks one of a surface atom's bonds (the etchant: HF; the proton's relay: none; the surface: Si(110), with one F on each top Si atom; the site: 1; the atom's end groups: F₂; the atom's bonds to the solid: 2; the earlier steps: 1 × F₂; the kind of bond: one to the solid)", "what_changes": "the bond", "about": "These values are gathered from the members' own records, and the series may have further members that aren't given here. A pair of members is compared in the methods that have both. The methods disagree on it if two put it in opposite orders, each by more than any stated margin, and it's otherwise too close to tell if one is within that margin. Signs are counted likewise. A percentage is null where the mean size is within the margin. Agreement between methods doesn't show that they're right.", "quantities": [{"quantity": "the barrier from the lowest earlier minimum on the surface to the saddle, in eV"}, {"quantity": "the largest rise on the whole way from the reactants to the products, any desorption included, in eV"}, {"quantity": "the saddle's energy from the gas, in eV"}, {"quantity": "the adsorption energy, in eV", "methods_and_checks": ["Plane-wave PAW DFT on slabs in VASP 6.6.1, with no zero-point terms. A learned potential proposed the structures, r²SCAN+rVV10 converged them, and any other method is a single point on those. Where 17 saddles from the same search were set against experiments, mostly for small molecules on silicon and metals, r²SCAN+rVV10's energy from the gas was off by 0.38 eV on average (70% of their mean size), and too low in 16. Against seven measured activation energies of eliminations from silanes, halodisilanes and germanes in the gas, r²SCAN+rVV10 with zero-point terms was off by 0.18 eV on average (8%), and missed our mark on the changes between like reactions (0.28 eV off, or about 100% of their mean size). On those molecules ωB97M-V (7%) and CCSD(T) (5%) met our marks. The highest step of one atom's removal didn't predict the measured activation energies of eight whole etches of Si and SiO₂, and missed our mark. Three of those, all by halogens or their atoms, had a stage for which no path to a stable product was found, and the other five were off by 0.8 eV on average (about 80%). These checks, and any counts of repeated searches, are from calculations in our DFT code, another code. The quickest 26 of 28 steps that were searched afresh in both codes had the same sort of outcome, though in one a search found only a part of the path. Their r²SCAN+rVV10 barriers and other energies differed by a mean 0.018 eV (under 2%), and by at most 0.05 eV but for two reaction energies (0.13 and 0.28 eV), whose searches probably found different products. The other 2 weren't compared. RPBE has no dispersion term, so can put a state that dispersion binds, as it does a large adsorbed molecule, far too high. The methods' agreement is therefore also counted without it. A value “on a cluster” is a hybrid's on the slab, corrected to the named method on a cluster that is cut from it, and so isn't independent of that hybrid's."], "agreement": {"margin": 0.03, "all methods but RPBE and ωB97M-V on a cluster and CCSD(T) on a cluster": {"on_each_pair's_order": {"agree": 0, "disagree": 0, "too_close_to_tell": 1}}, "all methods": {"on_each_pair's_order": {"agree": 0, "disagree": 0, "too_close_to_tell": 1}}, "HSE06-D3(BJ) against r²SCAN+rVV10": {"on_each_pair's_order": {"agree": 0, "disagree": 0, "too_close_to_tell": 1}, "mean_difference": 0.115, "mean_absolute_difference_as_percent_of_the_mean_size": 34.8}, "rev-vdW-DF2 against r²SCAN+rVV10": {"on_each_pair's_order": {"agree": 0, "disagree": 0, "too_close_to_tell": 1}, "mean_difference": 0.08, "mean_absolute_difference_as_percent_of_the_mean_size": 24.2}, "RPBE against r²SCAN+rVV10": {"on_each_pair's_order": {"agree": 0, "disagree": 0, "too_close_to_tell": 1}, "mean_difference": 0.36, "mean_absolute_difference_as_percent_of_the_mean_size": 109.1}, "ωB97M-V on a cluster against r²SCAN+rVV10": {"on_each_pair's_order": {"agree": 0, "disagree": 0, "too_close_to_tell": 1}, "mean_difference": 0.06, "mean_absolute_difference_as_percent_of_the_mean_size": 18.2}}}, {"quantity": "the reaction energy, in eV", "methods_and_checks": ["Plane-wave PAW DFT on slabs in VASP 6.6.1, with no zero-point terms. A learned potential proposed the structures, r²SCAN+rVV10 converged them, and any other method is a single point on those. Where 17 saddles from the same search were set against experiments, mostly for small molecules on silicon and metals, r²SCAN+rVV10's energy from the gas was off by 0.38 eV on average (70% of their mean size), and too low in 16. Against seven measured activation energies of eliminations from silanes, halodisilanes and germanes in the gas, r²SCAN+rVV10 with zero-point terms was off by 0.18 eV on average (8%), and missed our mark on the changes between like reactions (0.28 eV off, or about 100% of their mean size). On those molecules ωB97M-V (7%) and CCSD(T) (5%) met our marks. The highest step of one atom's removal didn't predict the measured activation energies of eight whole etches of Si and SiO₂, and missed our mark. Three of those, all by halogens or their atoms, had a stage for which no path to a stable product was found, and the other five were off by 0.8 eV on average (about 80%). These checks, and any counts of repeated searches, are from calculations in our DFT code, another code. The quickest 26 of 28 steps that were searched afresh in both codes had the same sort of outcome, though in one a search found only a part of the path. Their r²SCAN+rVV10 barriers and other energies differed by a mean 0.018 eV (under 2%), and by at most 0.05 eV but for two reaction energies (0.13 and 0.28 eV), whose searches probably found different products. The other 2 weren't compared. RPBE has no dispersion term, so can put a state that dispersion binds, as it does a large adsorbed molecule, far too high. The methods' agreement is therefore also counted without it. A value “on a cluster” is a hybrid's on the slab, corrected to the named method on a cluster that is cut from it, and so isn't independent of that hybrid's."], "agreement": {"margin": 0.03, "all methods but RPBE and ωB97M-V on a cluster and CCSD(T) on a cluster": {"on_each_pair's_order": {"agree": 1, "disagree": 0}}, "all methods": {"on_each_pair's_order": {"agree": 1, "disagree": 0}}, "HSE06-D3(BJ) against r²SCAN+rVV10": {"on_each_pair's_order": {"agree": 1, "disagree": 0}, "mean_difference": 0.195, "mean_absolute_difference_as_percent_of_the_mean_size": 12.4}, "rev-vdW-DF2 against r²SCAN+rVV10": {"on_each_pair's_order": {"agree": 1, "disagree": 0}, "mean_difference": 0.2, "mean_absolute_difference_as_percent_of_the_mean_size": 12.7}, "RPBE against r²SCAN+rVV10": {"on_each_pair's_order": {"agree": 1, "disagree": 0}, "mean_difference": 0.465, "mean_absolute_difference_as_percent_of_the_mean_size": 29.6}, "ωB97M-V on a cluster against r²SCAN+rVV10": {"on_each_pair's_order": {"agree": 1, "disagree": 0}, "mean_difference": -0.03, "mean_absolute_difference_as_percent_of_the_mean_size": 1.9}}}]}